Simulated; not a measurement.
{"formula": "BaAl2Te4", "space_group": "I4/m", "property": "relaxed structure and formation energy", "method": {"name": "r²SCAN+rVV10", "program": "dft"}, "notes": ["A learned potential took the relaxation's first steps, and DFT finished it. No distortion of lower symmetry was looked for, except any that an order of spins or orbitals brings, so the crystal may be unstable against one.", "The values with spin–orbit coupling rest on a further run, with no atom moved. All the others leave it out.", "The hull is built from a list of measured and predicted phases of these elements, in the same method. Most of those were relaxed by a learned potential and then loosely by DFT, which in a few left the potential's cell as it was.", "The formation energy is relative to bcc Ba, fcc Al and trigonal Te.", "The gap in r²SCAN+rVV10 is typically 20 to 30% too narrow, by our tests.", "With spin–orbit coupling a gap in r²SCAN+rVV10 is usually too narrow, so it needn't be nearer the real one than the gap without."], "structure": {"cell": {"a": 8.665, "c": 6.443}, "sites": [["Ba", "2a", 0, 0, 0], ["Al", "4d", 0, 0.5, 0.25], ["Te", "8h", 0.1951, 0.3609, 0]], "relaxed_in": "r²SCAN+rVV10", "before_relaxation": {"source": "a calculated one from the Alexandria database", "space_group": "I4/m", "cell": {"a": 8.811, "c": 6.558}, "sites": [["Ba", "2a", 0, 0, 0], ["Al", "4d", 0, 0.5, 0.25], ["Te", "8h", 0.19, 0.3586, 0]]}}, "values": {"formation_energy_eV_per_atom": -0.991, "energy_above_hull_meV_per_atom": 70, "cohesive_energy_eV_per_atom": 3.81, "band_gap_eV": 2.1, "gap_is_direct": false, "least_direct_gap_eV": 2.45, "density_g_per_cm3": 4.82, "volume_Å3_per_atom": 34.55, "magnetic_order": "none", "formation_energy_with_spin_orbit_eV_per_atom": -0.982, "band_gap_with_spin_orbit_eV": 1.89, "least_direct_gap_with_spin_orbit_eV": 2.38, "dimensions_of_bonding": 3, "is_polar": false, "nearest_neighbours_Å": {"Al–Te": 2.63, "Ba–Te": 3.55}, "neighbours": {"Ba": "12 Te (4 at 3.55 and 8 at 4.34 Å) [distorted BaTe₁₂ cuboctahedron]", "Al": "4 Te at 2.63 Å and 2 Al at 3.22 Å [AlTe₄ tetrahedron, angles 104 to 112°]", "Te": "2 Al at 2.63 Å (76° apart) and 3 Ba (1 at 3.55 and 2 at 4.34 Å)"}, "lowest_mixture_of_other_formulas": [{"formula": "BaAl4Te7", "space_group": "Pmn2_1", "share_of_atoms": 0.857, "formation_energy_eV_per_atom": -0.805, "structure_is_by_analogy": true}, {"formula": "BaTe", "space_group": "Fm-3m", "share_of_atoms": 0.143, "formation_energy_eV_per_atom": -2.114, "structure_is_from": "the Materials Project"}], "energy_above_that_mixture_meV_per_atom": 1}, "measured": ["Measured on BaAl2Te4 (P4/nbm): volume 34.77 Å³/atom (diffraction)."], "notes_on_the_results": {"notes": ["Through its 12 Te, Ba shares faces with 2 Ba, edges with 8 Ba and 8 Al, and corners with 8 Al. Through its 4 Te, Al shares edges with 4 Ba and 2 Al, and corners with 4 Ba.", "The crystal lies 70 meV per atom above another structure of this formula, a measured one (COD 1536649) in space group P4/nbm. That structure has a formation energy of −1.061 eV per atom and 34.9 Å³ per atom, and is listed with 14 atoms in its primitive cell. On its own mesh of k-points, that structure's gap is 1.9 eV in r²SCAN+rVV10.", "No moments survive from a start with parallel spins.", "The band gap is indirect, from Γ to the zone-boundary point k = (1, 0, 0). The least direct gap lies at a point near k = (0.42, 0.5, 0). Here k is in the reciprocal axes of the conventional cell."], "on_the_method": {"known_error": "On compounds with a large volume per atom in our tests, it missed measured formation enthalpies by 0.06 eV per atom and volumes by 1.7% on average. Its competing phases and elements may have used any of our builds. Put on one zero, their energies agreed within 0.13 meV per atom in nine of ten, but about one magnetic run in fifty ended in another state."}}, "run_times": {"relaxation_and_ground_state": ["The learned potential PET-MAD, first guess at the structure, which DFT may not use (7 atoms): 18 s on 4 vCPUs (Intel Xeon).", "r²SCAN+rVV10 single point, 3 runs (7 atoms): from 5 s (3×3×3 k-mesh) to 8 s (192 k-points) on 4 vCPUs (AMD EPYC), summing to 20 s.", "r²SCAN+rVV10 relaxation (7 atoms, 45 k-points, 7 steps): 9 s on 4 vCPUs (AMD EPYC).", "r²SCAN+rVV10 single point with band energies, 3 runs (7 atoms, 45 k-points): from 5 s (bands at 10 k-points) to 10 s (bands at 42 k-points) on 4 vCPUs (AMD EPYC), summing to 22 s.", "r²SCAN+rVV10+SOC single point with band energies, 2 runs (7 atoms, 3×3×3 k-mesh): 6 s (with a search for the band edges over many further k-points) and 7 s (bands at 9 k-points) on 16 vCPUs (Intel Xeon).", "Together these used 8.1 vCPU-minutes."]}}